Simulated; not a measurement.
{"formula": "La2EuRhPt2Pb3", "space_group": "Amm2", "property": "magnetic ground state among collinear orders", "method": {"name": "r²SCAN", "program": "dft", "known_error": "On compounds whose moments are Eu's in our tests, it told rightly whether a magnet has a net moment or is an antiferromagnet in 40 of 65, gave a net moment to 25 of the 51 antiferromagnets, and gave moments to all 6 that have no magnetic order. Its competing phases and elements may have used any of our builds. Put on one zero, their energies agreed within 0.13 meV per atom in nine of ten, but about one magnetic run in fifty ended in another state."}, "notes": ["The moments are spins alone, and a site's is that within a sphere whose radius is about 0.4 of its atom's shortest bond.", "The values with spin–orbit coupling rest on a further run, with no atom moved and the spins started along c. All the others leave it out.", "r²SCAN puts Eu's filled 4f levels too high, which narrows the gap of a compound of divalent Eu or closes it, and its volume can be 5% too small.", "r²SCAN can choose the wrong magnetic order in a metal."], "caution": "Some of these results are doubtful; see the notes after them.", "structure": {"cell": {"a": 4.061, "b": 13.72, "c": 7.898}, "sites": [["La", "4d", 0, 0.2064, 0], ["Eu", "2a", 0, 0, 0.3828], ["Rh", "2a", 0, 0, 0.8011], ["Pt", "4e", 0.5, 0.1715, 0.2899], ["Pb", "2b", 0.5, 0, 0.0517], ["Pb", "4e", 0.5, 0.1227, 0.6651]], "relaxed_in": "r²SCAN", "starting_structure": "a calculated one from the Open Quantum Materials Database"}, "values": {"magnetic_order": "antiferromagnetic", "kind_of_order_is_decided_in_this_method": false, "net_moment_μB_per_formula_unit": 0.0, "site_moments_μB": {"Eu": [6.77, -6.77]}, "with_spin_orbit": {"sizes_of_spin_moments_μB": {"Eu": 6.72}}, "without_it_on_the_same_k_points": {"sizes_of_spin_moments_μB": {"Eu": 6.77}}, "list_of_orders": [{"order": "the ground state's order (spins opposed in none of the Eu–Eu pairs at 4.06 Å, all at 7.90 Å and half at 7.92 Å)", "energy_meV_per_magnetic_atom": -4.6}, {"order": "spins opposed in all of the Eu–Eu pairs at 4.06 Å, all at 7.90 Å and half at 7.92 Å", "energy_meV_per_magnetic_atom": -3.0}, {"order": "spins opposed in none of the Eu–Eu pairs at 4.06 Å, none at 7.90 Å and all at 7.92 Å", "energy_meV_per_magnetic_atom": -1.8}, {"order": "spins opposed in all of the Eu–Eu pairs at 4.06 Å, none at 7.90 Å and all at 7.92 Å", "energy_meV_per_magnetic_atom": -1.8}, {"order": "parallel spins", "energy_meV_per_magnetic_atom": 0}]}, "ground_state": {"method": "r²SCAN", "program": "dft", "energy_above_hull_meV_per_atom": 0}, "notes_on_the_results": {"notes": ["By their coarse meshes of k-points, the list's energies can be several meV off.", "The magnetic order is undecided, since the lowest states are too close to rank with confidence. One of them has a net moment of 6.8 μB per formula unit, and the values are for another. Spins are parallel out to 4.06 Å, and opposed in all of the Eu–Eu pairs at 7.90 Å and in half at 7.92 Å. The spins form alternating (011) layers, 6.8 Å apart.", "This is the lowest state found from six collinear starts. The list's distances and energies, per Eu, are from rougher runs with fewer k-points, on the structure relaxed from parallel spins. With the full k-points, and relaxed only where that promised a gain, this state lies 3.8 meV per Eu below parallel spins. Relaxing this order promised next to no gain, so its structure is the one to which the parallel start relaxed. The list leaves out further states, from +2.0 up."]}}